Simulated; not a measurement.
{"formula": "AgScCr2O8·2H2O", "space_group": "P-1", "property": "refractive index and optical absorption", "method": {"name": "r²SCAN by independent particles, moved to HSE06's gap, without excitons, local fields, phonons or spin–orbit coupling", "program": "dft", "known_error": "In our tests on 54 crystals with direct gaps over 1.2 eV, it missed the refractive index measured below the gap by 3% on average, while Abbe numbers were about a quarter too high, and absorption near the edge was often only half the measured."}, "notes": ["The chromate ion also absorbs light below this gap, by an excitation within the ion, so the gap is no edge of absorption. The onsets and the Abbe number are then too high, and the index too low.", "The onsets share the error of HSE06's gap. We have no test on chromates, and in our tests on 35 oxides of other early transition metals with wide gaps, HSE06 lay 1.0 eV above the measured edge of absorption on average.", "Coordinates of k are in the reciprocal axes of the conventional cell.", "The remaining notes are on the crystal's structure and ground state.", "The gap in r²SCAN is typically 20 to 30% too narrow, by our tests."], "values": {"refractive_index_at_long_wavelengths": 2.1, "electronic_permittivity": 4.41, "refractive_index_at_589_nm": 2.22, "refractive_index_at_589_nm_by_polarisation": {"at 34° from c": 2.17, "nearly perpendicular to the bc plane": 2.21, "at 13° from b": 2.29}, "birefringence_at_long_wavelengths": 0.072, "birefringence_at_589_nm": 0.126, "abbe_number": 9.5, "onset_of_direct_absorption_at_1_per_μm_eV": 2.93, "onset_above_band_gap_eV": 0.09, "onset_of_direct_absorption_at_10_per_μm_eV": 3.03, "direct_absorption_at_589_nm_per_μm": 0, "efficiency_of_an_ideal_solar_cell_0.5_μm_thick_by_direct_absorption_percent": 4.6}, "structure": {"cell": {"a": 5.585, "b": 6.04, "c": 7.32, "alpha": 110.95, "beta": 90.16, "gamma": 117.43}, "sites": [["Ag", "1a", 0, 0, 0], ["Sc", "1b", 0, 0, 0.5], ["Cr", "2i", 0.3647, 0.7627, 0.1825], ["O", "2i", 0.1744, 0.9201, 0.2474], ["O", "2i", 0.2196, 0.4201, 0.5613], ["O", "2i", 0.2153, 0.4786, 0.2118], ["O", "2i", 0.319, 0.0367, 0.6759], ["O", "2i", 0.3883, 0.7025, 0.9539], ["H", "2i", 0.2415, 0.493, 0.459], ["H", "2i", 0.2938, 0.5633, 0.697]], "relaxed_in": "r²SCAN", "starting_structure": "a measured one from the Crystallography Open Database"}, "ground_state": {"method": "r²SCAN", "program": "dft", "energy_above_hull_meV_per_atom": 0, "magnetic_order": "none"}, "notes_on_the_results": {"notes": ["Every transition is moved up by 1.14 eV, which makes the least direct gap 2.93 eV, as in HSE06. The band gap in HSE06 is 2.84 eV, and without phonons nothing is absorbed between the two.", "The transition across r²SCAN's least direct gap, at a point near k = (−0.01, 0.31, 0.3), is weak: its Kane energy 2|p|²/m is 0.05 eV, as a mean over polarisations. No transition at that point up to 3.0 eV higher has a mean Kane energy of 1 eV.", "The polarisations' onsets lie close together: their spread, from where one reaches 1 per μm to where all do, is 0.05 eV.", "Up to 10 eV, the mean ε₂, smoothed, has 6 peaks, of which the lowest in energy and the most prominent are 2.4 at 3.2 eV, 5.7 at 4.9 eV, 4.0 at 6.0 eV and 5.0 at 7.9 eV.", "Sunlight (AM1.5G) offers 2.8 mA/cm² above the band gap of 2.84 eV, of which a film 500 nm thick on a mirror, with no reflection at its front, absorbs 2.0 by direct transitions. With only the radiative loss of a perfect absorber with that gap, a film's efficiency would be 4.6%."]}, "run_times": {"this_property": ["HSE06 single point with band energies (18 atoms, 48 k-points, bands at 9 k-points): 29 s on 16 vCPUs (AMD EPYC).", "r²SCAN single point with independent-particle optics, 2 runs (18 atoms, 90 k-points): 11 s (1 k-point for the optics, 40 empty bands) and 54 s (62 empty bands) on 16 vCPUs (AMD EPYC).", "Together these used 25 vCPU-minutes."]}}